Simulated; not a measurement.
{"material": "Ge/AlAs₀.₆₈₇₅P₀.₃₁₂₅ on ZnSe(110)", "family": "junctions between semiconductors of different families", "design": {"substrate": "ZnSe", "face": "110", "first": "Ge", "second": "AlAs0.6875P0.3125"}, "junction": "Ge/AlAs₀.₆₈₇₅P₀.₃₁₂₅ on ZnSe(110)", "substrate": "ZnSe", "face": "110", "method": "VASP. Each layer is strained to the substrate's lattice and relaxed in r²SCAN+rVV10. Its band edges are HSE06's, plus the shift that spin–orbit coupling gives the valence edge in r²SCAN. A superlattice of the two, relaxed in r²SCAN, lines them up. An alloy's conduction edge is the centre of its lowest unfolded valley. Its valence edge comes from the centre of its cell's three top levels, split again by the standard three-band formula, with its parents' calculated splitting under this strain and the cell's own strength of spin–orbit coupling.", "check_against_measurements": {"summary": "Against 14 measured junctions between families, the barrier for holes missed by 0.38 eV on average and by up to 0.75. Ten have germanium or its tin alloy as one side, six of them from one laboratory, and all ten steps came out too large in size. Only two join a III–V to a II–VI, and both came out about 0.2 eV too small. The other two, with silicon and copper chloride, came out 0.6 eV too small, and silicon-rich layers were left out of these rules after that was seen. Ten were measured on (001), where the offset depends on the interface's make-up, and all were calculated on (110). Barriers for electrons missed by 0.34 on average, their changes were no better than predicting none, and the gaps weren't scored.", "properties": {"barrier for holes": {"bar": "missed, with values 0.38 eV off on average against a bar of 0.34, though its error in a change is 0.17 where predicting no change has 0.49", "least_change_taken_as_resolved": "0.65 eV"}}, "failed": {"barrier for electrons": "an error in a change of 0.34 eV, against a bar of 0.17 and 0.33 for predicting no change"}}, "limits": "The atoms are at rest and the interfaces abrupt. Each layer is taken as coherent and uniform, whether or not it could be grown so. This method's gaps are mostly too small, by up to about 0.3 eV in cubic III–V compounds, 0.5 in cubic II–VI ones and 0.9 in ZnO, so it can close a narrow gap that is really open. Real interfaces between families mix and dope each other, which is left out. Against the centre of the top levels in cells of 256 atoms, in r²SCAN without spin–orbit coupling, an alloy's valence edge was mostly within 0.04 eV, but up to 0.12 too low in alloys of very unlike anions, whose highest, partly localised level lay up to 0.18 above it. The small cell also mixes the valleys, so the conduction edge can lie 0.3 eV above the cell's lowest level, and is then uncertain by about 0.1.", "definition": "A barrier is the step in energy that a carrier meets in passing from the first layer into the second, as the mean of the superlattice's two interfaces. For electrons it is the second layer's conduction edge less the first's, and for holes the first layer's valence edge less the second's.", "barriers_eV": {"HSE06": {"electrons": -0.092, "holes": 1.324}, "HSE06 with spin–orbit coupling": {"electrons": -0.092, "holes": 1.363}}, "alignment_as_calculated": "of type II, with electrons in the second layer and holes in the first, whose edges lie 0.62 eV apart (within the method's error of touching), though its smaller barrier is near enough to zero for the method's error to change the type", "first_layer": {"material": "Ge", "cell": "four atoms", "unstrained_a_by_Vegards_law_A": 5.65, "mean_strain_in_plane_percent": -0.05, "strain_along_growth_axis_percent": 0.03, "mean_tensile_stress_in_plane_GPa": -0.1, "mean_bond_lengths_A": {"Ge–Ge": 2.446}, "band_gap_eV": {"HSE06": 0.808, "HSE06 with spin–orbit coupling": 0.713}, "HSE06_valleys_above_conduction_edge_eV": {"L": [0.01, 0.01, 0.0, 0.0], "Γ": [0.09], "Δ": [0.24, 0.24, 0.23], "X": [0.44, 0.44, 0.43]}, "r2SCAN_splitting_of_top_two_valence_bands_eV": 0.003, "structure_before_relaxing": {"cell_A": [[3.993, 0.0, 0.0], [0.0, 5.647, 0.0], [0.0, 0.0, 3.996]], "symbols": ["Ge", "Ge", "Ge", "Ge"], "positions_A": [[0.0, 0.0, 0.999], [0.0, 1.412, 2.997], [1.997, 2.824, 2.997], [1.997, 4.235, 0.999]]}, "structure_after_relaxing": {"cell_A": [[3.993, 0.0, 0.0], [0.0, 5.647, 0.0], [0.0, 0.0, 3.996]], "symbols": ["Ge", "Ge", "Ge", "Ge"], "positions_A": [[0.0, 0.0, 0.999], [0.0, 1.412, 2.997], [1.997, 2.824, 2.997], [1.997, 4.235, 0.999]]}}, "second_layer": {"material": "AlAs0.6875P0.3125", "cell": "one special quasirandom structure of 32 atoms", "unstrained_a_by_Vegards_law_A": 5.602, "mean_strain_in_plane_percent": 0.8, "strain_along_growth_axis_percent": -0.51, "mean_tensile_stress_in_plane_GPa": 1.4, "mean_bond_lengths_A": {"Al–As": 2.454, "Al–P": 2.394}, "band_gap_eV": {"HSE06": 2.04, "HSE06 with spin–orbit coupling": 1.985}, "HSE06_valleys_above_conduction_edge_eV": {"X": [0.0, 0.0, 0.02], "Δ": [0.15, 0.15, 0.17], "L": [0.86, 0.86, 0.98, 0.98], "Γ": [1.03]}, "splitting_of_top_two_valence_bands_from_its_parents_under_this_strain_eV": 0.069, "small_cells_own_highest_level_above_the_valence_edge_eV": 0.009, "structure_before_relaxing": {"cell_A": [[7.986, 0.0, 0.0], [0.0, 11.294, 0.0], [0.0, 0.0, 7.884]], "symbols": ["Al", "As", "Al", "As", "Al", "P", "Al", "As", "Al", "As", "Al", "As", "Al", "As", "Al", "P", "Al", "As", "Al", "As", "Al", "As", "Al", "As", "Al", "As", "Al", "P", "Al", "P", "Al", "P"], "positions_A": [[0.0, 0.0, 0.986], [0.0, 1.412, 2.957], [1.997, 2.824, 2.957], [1.997, 4.235, 0.986], [0.0, 0.0, 4.928], [0.0, 1.412, 6.899], [1.997, 2.824, 6.899], [1.997, 4.235, 4.928], [0.0, 5.647, 0.986], [0.0, 7.059, 2.957], [1.997, 8.47, 2.957], [1.997, 9.882, 0.986], [0.0, 5.647, 4.928], [0.0, 7.059, 6.899], [1.997, 8.47, 6.899], [1.997, 9.882, 4.928], [3.993, 0.0, 0.986], [3.993, 1.412, 2.957], [5.99, 2.824, 2.957], [5.99, 4.235, 0.986], [3.993, 0.0, 4.928], [3.993, 1.412, 6.899], [5.99, 2.824, 6.899], [5.99, 4.235, 4.928], [3.993, 5.647, 0.986], [3.993, 7.059, 2.957], [5.99, 8.47, 2.957], [5.99, 9.882, 0.986], [3.993, 5.647, 4.928], [3.993, 7.059, 6.899], [5.99, 8.47, 6.899], [5.99, 9.882, 4.928]]}, "structure_after_relaxing": {"cell_A": [[7.986, 0.0, 0.0], [0.0, 11.294, 0.0], [0.0, 0.0, 7.882]], "symbols": ["Al", "As", "Al", "As", "Al", "P", "Al", "As", "Al", "As", "Al", "As", "Al", "As", "Al", "P", "Al", "As", "Al", "As", "Al", "As", "Al", "As", "Al", "As", "Al", "P", "Al", "P", "Al", "P"], "positions_A": [[-0.042, -0.016, 0.938], [-0.007, 1.378, 2.964], [2.0, 2.806, 2.955], [1.999, 4.24, 0.97], [-0.003, -0.052, 4.974], [-0.007, 1.377, 6.888], [1.953, 2.76, 6.897], [1.999, 4.239, 4.942], [0.0, 5.664, 0.983], [-0.008, 7.101, 2.962], [1.993, 8.513, 2.999], [1.995, 9.888, 0.971], [-0.006, 5.654, 4.929], [-0.008, 7.103, 6.89], [2.038, 8.468, 6.856], [1.996, 9.888, 4.942], [4.035, -0.043, 0.983], [4.0, 1.38, 2.965], [5.986, 2.815, 2.962], [5.987, 4.241, 0.969], [3.995, -0.078, 4.93], [3.999, 1.384, 6.888], [6.032, 2.769, 6.89], [5.987, 4.24, 4.941], [3.993, 5.692, 0.936], [4.002, 7.099, 2.962], [5.993, 8.549, 2.958], [5.991, 9.884, 0.97], [4.0, 5.683, 4.974], [4.002, 7.101, 6.889], [5.949, 8.504, 6.894], [5.99, 9.887, 4.941]]}}, "superlattice_before_relaxing": {"cell_A": [[7.986, 0.0, 0.0], [0.0, 11.294, 0.0], [0.0, 0.0, 31.75]], "symbols": ["Ge", "Ge", "Ge", "Ge", "Ge", "Ge", "Ge", "Ge", "Ge", "Ge", "Ge", "Ge", "Ge", "Ge", "Ge", "Ge", "Ge", "Ge", "Ge", "Ge", "Ge", "Ge", "Ge", "Ge", "Ge", "Ge", "Ge", "Ge", "Ge", "Ge", "Ge", "Ge", "Ge", "Ge", "Ge", "Ge", "Ge", "Ge", "Ge", "Ge", "Ge", "Ge", "Ge", "Ge", "Ge", "Ge", "Ge", "Ge", "Ge", "Ge", "Ge", "Ge", "Ge", "Ge", "Ge", "Ge", "Ge", "Ge", "Ge", "Ge", "Ge", "Ge", "Ge", "Ge", "Al", "As", "Al", "As", "Al", "P", "Al", "As", "Al", "As", "Al", "As", "Al", "As", "Al", "P", "Al", "As", "Al", "As", "Al", "As", "Al", "As", "Al", "As", "Al", "P", "Al", "P", "Al", "P", "Al", "As", "Al", "As", "Al", "P", "Al", "As", "Al", "As", "Al", "As", "Al", "As", "Al", "P", "Al", "As", "Al", "As", "Al", "As", "Al", "As", "Al", "As", "Al", "P", "Al", "P", "Al", "P"], "positions_A": [[7.986, 0.0, 0.999], [7.986, 1.412, 2.997], [1.997, 2.824, 2.997], [1.997, 4.235, 0.999], [7.986, 0.0, 4.996], [7.986, 1.412, 6.994], [1.997, 2.824, 6.994], [1.997, 4.235, 4.996], [7.986, 0.0, 8.992], [7.986, 1.412, 10.99], [1.997, 2.824, 10.99], [1.997, 4.235, 8.992], [7.986, 0.0, 12.988], [7.986, 1.412, 14.987], [1.997, 2.824, 14.987], [1.997, 4.235, 12.988], [7.986, 5.647, 0.999], [7.986, 7.059, 2.997], [1.997, 8.47, 2.997], [1.997, 9.882, 0.999], [7.986, 5.647, 4.996], [7.986, 7.059, 6.994], [1.997, 8.47, 6.994], [1.997, 9.882, 4.996], [7.986, 5.647, 8.992], [7.986, 7.059, 10.99], [1.997, 8.47, 10.99], [1.997, 9.882, 8.992], [7.986, 5.647, 12.988], [7.986, 7.059, 14.987], [1.997, 8.47, 14.987], [1.997, 9.882, 12.988], [3.993, 0.0, 0.999], [3.993, 1.412, 2.997], [5.99, 2.824, 2.997], [5.99, 4.235, 0.999], [3.993, 0.0, 4.996], [3.993, 1.412, 6.994], [5.99, 2.824, 6.994], [5.99, 4.235, 4.996], [3.993, 0.0, 8.992], [3.993, 1.412, 10.99], [5.99, 2.824, 10.99], [5.99, 4.235, 8.992], [3.993, 0.0, 12.988], [3.993, 1.412, 14.987], [5.99, 2.824, 14.987], [5.99, 4.235, 12.988], [3.993, 5.647, 0.999], [3.993, 7.059, 2.997], [5.99, 8.47, 2.997], [5.99, 9.882, 0.999], [3.993, 5.647, 4.996], [3.993, 7.059, 6.994], [5.99, 8.47, 6.994], [5.99, 9.882, 4.996], [3.993, 5.647, 8.992], [3.993, 7.059, 10.99], [5.99, 8.47, 10.99], [5.99, 9.882, 8.992], [3.993, 5.647, 12.988], [3.993, 7.059, 14.987], [5.99, 8.47, 14.987], [5.99, 9.882, 12.988], [7.944, 11.278, 16.923], [7.979, 1.378, 18.95], [2.0, 2.806, 18.941], [1.999, 4.24, 16.955], [7.983, 11.242, 20.96], [7.979, 1.377, 22.874], [1.953, 2.76, 22.882], [1.999, 4.239, 20.927], [0.0, 5.664, 16.968], [7.978, 7.101, 18.948], [1.993, 8.513, 18.985], [1.995, 9.888, 16.957], [7.98, 5.654, 20.914], [7.978, 7.103, 22.876], [2.038, 8.468, 22.841], [1.996, 9.888, 20.928], [4.035, 11.251, 16.968], [4.0, 1.38, 18.95], [5.986, 2.815, 18.947], [5.987, 4.241, 16.955], [3.995, 11.216, 20.915], [3.999, 1.384, 22.874], [6.032, 2.769, 22.876], [5.987, 4.24, 20.927], [3.993, 5.692, 16.922], [4.002, 7.099, 18.948], [5.993, 8.549, 18.944], [5.991, 9.884, 16.956], [4.0, 5.683, 20.96], [4.002, 7.101, 22.875], [5.949, 8.504, 22.879], [5.99, 9.887, 20.927], [7.944, 11.278, 24.805], [7.979, 1.378, 26.831], [2.0, 2.806, 26.823], [1.999, 4.24, 24.837], [7.983, 11.242, 28.841], [7.979, 1.377, 30.756], [1.953, 2.76, 30.764], [1.999, 4.239, 28.809], [0.0, 5.664, 24.85], [7.978, 7.101, 26.83], [1.993, 8.513, 26.866], [1.995, 9.888, 24.839], [7.98, 5.654, 28.796], [7.978, 7.103, 30.758], [2.038, 8.468, 30.723], [1.996, 9.888, 28.81], [4.035, 11.251, 24.85], [4.0, 1.38, 26.832], [5.986, 2.815, 26.829], [5.987, 4.241, 24.837], [3.995, 11.216, 28.797], [3.999, 1.384, 30.756], [6.032, 2.769, 30.758], [5.987, 4.24, 28.809], [3.993, 5.692, 24.804], [4.002, 7.099, 26.829], [5.993, 8.549, 26.826], [5.991, 9.884, 24.838], [4.0, 5.683, 28.842], [4.002, 7.101, 30.757], [5.949, 8.504, 30.761], [5.99, 9.887, 28.809]]}, "superlattice_after_relaxing": {"cell_A": [[7.986, 0.0, 0.0], [0.0, 11.294, 0.0], [0.0, 0.0, 31.75]], "symbols": ["Ge", "Ge", "Ge", "Ge", "Ge", "Ge", "Ge", "Ge", "Ge", "Ge", "Ge", "Ge", "Ge", "Ge", "Ge", "Ge", "Ge", "Ge", "Ge", "Ge", "Ge", "Ge", "Ge", "Ge", "Ge", "Ge", "Ge", "Ge", "Ge", "Ge", "Ge", "Ge", "Ge", "Ge", "Ge", "Ge", "Ge", "Ge", "Ge", "Ge", "Ge", "Ge", "Ge", "Ge", "Ge", "Ge", "Ge", "Ge", "Ge", "Ge", "Ge", "Ge", "Ge", "Ge", "Ge", "Ge", "Ge", "Ge", "Ge", "Ge", "Ge", "Ge", "Ge", "Ge", "Al", "As", "Al", "As", "Al", "P", "Al", "As", "Al", "As", "Al", "As", "Al", "As", "Al", "P", "Al", "As", "Al", "As", "Al", "As", "Al", "As", "Al", "As", "Al", "P", "Al", "P", "Al", "P", "Al", "As", "Al", "As", "Al", "P", "Al", "As", "Al", "As", "Al", "As", "Al", "As", "Al", "P", "Al", "As", "Al", "As", "Al", "As", "Al", "As", "Al", "As", "Al", "P", "Al", "P", "Al", "P"], "positions_A": [[7.987, 0.03, 0.997], [7.986, 1.519, 2.958], [2.0, 2.937, 2.995], [1.991, 4.256, 0.939], [7.986, 0.093, 4.959], [7.986, 1.499, 6.968], [1.997, 2.913, 6.995], [1.996, 4.326, 5.001], [7.986, 0.092, 8.972], [7.987, 1.505, 10.969], [1.997, 2.921, 10.995], [1.996, 4.327, 8.992], [7.986, 0.106, 12.97], [7.976, 1.431, 15.018], [1.997, 2.833, 14.938], [1.996, 4.338, 12.999], [7.986, 5.674, 1.046], [7.986, 7.157, 2.991], [1.993, 8.572, 2.988], [2.002, 9.903, 0.943], [7.986, 5.739, 4.986], [7.986, 7.152, 6.982], [1.996, 8.564, 6.99], [1.997, 9.972, 4.99], [7.986, 5.74, 8.977], [7.987, 7.149, 10.974], [1.996, 8.563, 10.992], [1.996, 9.973, 8.99], [7.983, 5.756, 12.976], [7.981, 7.093, 15.017], [1.996, 8.492, 14.934], [1.997, 9.985, 12.989], [3.992, 0.018, 1.066], [3.993, 1.52, 2.994], [5.986, 2.937, 2.996], [5.995, 4.256, 0.942], [3.993, 0.092, 4.981], [3.993, 1.5, 6.982], [5.989, 2.913, 6.993], [5.99, 4.326, 5.0], [3.993, 0.091, 8.979], [3.992, 1.505, 10.97], [5.989, 2.917, 10.988], [5.989, 4.327, 8.989], [3.993, 0.105, 12.966], [4.004, 1.43, 15.009], [5.989, 2.853, 14.921], [5.99, 4.342, 12.981], [3.993, 5.687, 0.977], [3.993, 7.156, 2.954], [5.993, 8.572, 2.984], [5.984, 9.904, 0.936], [3.993, 5.74, 4.963], [3.993, 7.151, 6.968], [5.99, 8.565, 6.994], [5.989, 9.971, 4.99], [3.993, 5.741, 8.971], [3.992, 7.148, 10.973], [5.99, 8.56, 11.008], [5.989, 9.972, 9.001], [3.996, 5.756, 12.98], [3.998, 7.094, 15.027], [5.991, 8.523, 14.987], [5.989, 9.987, 13.009], [7.935, 11.215, 16.968], [7.98, 1.286, 19.006], [1.999, 2.699, 18.957], [1.997, 4.179, 17.001], [7.983, 11.155, 20.999], [7.979, 1.3, 22.9], [1.952, 2.68, 22.885], [1.999, 4.157, 20.929], [0.001, 5.612, 16.975], [7.978, 7.021, 18.975], [1.995, 8.424, 19.004], [1.997, 9.84, 16.993], [7.981, 5.571, 20.933], [7.979, 7.02, 22.893], [2.039, 8.384, 22.851], [1.996, 9.807, 20.942], [4.045, 11.21, 16.949], [4.0, 1.285, 18.974], [5.988, 2.708, 18.962], [5.989, 4.18, 16.997], [3.996, 11.13, 20.939], [3.999, 1.306, 22.889], [6.033, 2.689, 22.88], [5.987, 4.159, 20.929], [3.993, 5.617, 16.994], [4.002, 7.02, 19.009], [5.992, 8.459, 18.967], [5.99, 9.823, 16.995], [3.999, 5.598, 20.998], [4.001, 7.019, 22.903], [5.949, 8.419, 22.886], [5.991, 9.806, 20.942], [7.943, 11.196, 24.822], [7.979, 1.299, 26.844], [2.0, 2.72, 26.813], [1.999, 4.16, 24.835], [7.984, 11.148, 28.844], [7.987, 1.314, 30.74], [1.945, 2.716, 30.764], [1.999, 4.154, 28.783], [0.0, 5.58, 24.864], [7.977, 7.021, 26.842], [1.993, 8.428, 26.857], [1.995, 9.809, 24.839], [7.983, 5.556, 28.799], [7.987, 7.036, 30.745], [2.047, 8.419, 30.724], [1.995, 9.804, 28.788], [4.036, 11.171, 24.862], [4.0, 1.3, 26.847], [5.986, 2.732, 26.825], [5.987, 4.16, 24.838], [3.994, 11.121, 28.804], [3.992, 1.334, 30.745], [6.041, 2.712, 30.772], [5.987, 4.154, 28.798], [3.993, 5.608, 24.821], [4.002, 7.018, 26.84], [5.992, 8.465, 26.804], [5.991, 9.807, 24.83], [3.996, 5.585, 28.84], [3.993, 7.019, 30.738], [5.939, 8.42, 30.71], [5.991, 9.803, 28.767]]}, "run_times": ["r²SCAN+rVV10 relaxation of a strained layer in VASP, 2 runs (4 to 32 atoms): 59 to 837 s each on 16 vCPUs (AMD EPYC, Intel Xeon).", "r²SCAN and HSE06 levels of a strained layer in VASP, 2 runs (4 to 32 atoms): 213 to 315 s each on 16 vCPUs (AMD EPYC).", "r²SCAN levels of a strained layer, without and with spin–orbit coupling, in VASP, 2 runs (4 to 32 atoms): 56 to 281 s each on 16 vCPUs (AMD EPYC, Intel Xeon).", "r²SCAN relaxation of the superlattice in VASP (128 atoms): 1,508 s on 60 vCPUs (AMD EPYC)."]}